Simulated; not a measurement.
{"formula": "ScTiV2O6", "space_group": "R3", "property": "magnetic ground state among collinear orders", "method": {"name": "r²SCAN+U (U = 1.4 eV on Ti and 1 eV on V)", "program": "dft", "known_error": "On oxides and halides with a U in our tests, it told rightly whether a magnet has a net moment or is an antiferromagnet in 158 of 184, missed measured ordered moments by 0.3 μB on average, and gave an order to 10 of 11 that really have none. Its competing phases and elements may have used any of our builds. Put on one zero, their energies agreed within 0.13 meV per atom in nine of ten, but about one magnetic run in fifty ended in another state."}, "notes": ["The moments are spins alone, and a site's is that within a sphere whose radius is about 0.4 of its atom's shortest bond.", "A label such as V1 counts that element's sites, in the structure's order.", "In our tests on oxides, the gap in r²SCAN with a U missed measured ones by 0.5 eV on average, and was about as often too wide as too narrow."], "caution": "Some of these results are doubtful; see the notes after them.", "values": {"magnetic_order": "antiferromagnetic", "kind_of_order_is_decided_in_this_method": true, "net_moment_μB_per_formula_unit": 0.0, "site_moments_μB": {"Ti": [0.07, -0.07], "V1": [1.58, -1.58], "V2": [1.98, -1.98]}, "list_of_orders": [{"order": "the ground state's order (spins opposed in half of the V1–V2 pairs at 3.78 Å, none of the V1–V1 pairs at 5.14 Å, all of the V1–V2 pairs at 7.00 Å and none at 7.02 Å)", "energy_meV_per_magnetic_atom": -8.1}, {"order": "spins opposed in half of the V1–V2 pairs at 3.78 Å, 2/3 of the V1–V1 pairs at 5.14 Å, none of the V1–V2 pairs at 7.00 Å and all at 7.02 Å", "energy_meV_per_magnetic_atom": -0.3}, {"order": "parallel spins", "energy_meV_per_magnetic_atom": 0}, {"order": "spins opposed in all of the V1–V2 pairs at 3.78 Å, none of the V1–V1 pairs at 5.14 Å, all of the V1–V2 pairs at 7.00 Å and all at 7.02 Å", "energy_meV_per_magnetic_atom": 30}]}, "structure": {"cell": {"a": 5.14, "c": 13.99}, "sites": [["Sc", "3a", 0, 0, 0], ["Ti", "3a", 0, 0, 0.4984], ["V", "3a", 0, 0, 0.2965], ["V", "3a", 0, 0, 0.7957], ["O", "9b", 0.0171, 0.6743, 0.5601], ["O", "9b", 0.0422, 0.3753, 0.062]], "relaxed_in": "r²SCAN+U (U = 1.4 eV on Ti and 1 eV on V)", "starting_structure": "a calculated one from the Alexandria database"}, "ground_state": {"method": "r²SCAN+U", "program": "dft", "energy_above_hull_meV_per_atom": 31}, "notes_on_the_results": {"notes": ["By their coarse meshes of k-points, the list's energies can be several meV off.", "Spins are opposed in half of the V1–V2 pairs at 3.77 Å and in none of the V1–V1 pairs at 5.14 Å. The spins form (001) layers 2.3 Å apart, two up and two down.", "This is the lowest state found from nine collinear starts. The list's distances and energies, per V, are from rougher runs with fewer k-points, on the structure relaxed from parallel spins. With the two compared states relaxed and with the full k-points, this state lies 8.7 meV per V below parallel spins. The list leaves out further states, from +4.6 up.", "The electrons with a U may settle in several states, and this is the lowest that a search found in this cell."]}}